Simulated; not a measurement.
{"formula": "SrY2RhO6", "space_group": "P2_1/c", "property": "electronic permittivity and Born charges", "method": {"name": "HSE06 perturbation theory, with the ions held, on the structure from r²SCAN, in its magnetic order", "program": "dft", "known_error": "In our tests of HSE06 on 15 magnetic insulators, beside four in which it gave no value or didn't finish, the electronic permittivity was typically 6% from the measured one, and no crystal's mean error was much over 10%, except in two compounds of Eu, whose values were 20 and 51% too high, but no tested crystal had a moment on a 4d or 5d metal."}, "notes": ["The indices and the reflectance, at normal incidence, hold well below the gap and above the vibrations, and the polarisability is by Clausius and Mossotti's relation. A single permittivity is a mean over directions, and the single index and the reflectance follow from the mean electronic permittivity. The principal indices are listed lowest first, and the birefringence is their spread.", "Tensors have x along a and y in the plane of a and b, and a Born tensor is that of the atom at its site's listed position, with a row for each direction of the field. An element's sites are numbered in the structure's order.", "The structure's stability wasn't tested in HSE06.", "The remaining notes are on the crystal's structure and ground state.", "r²SCAN can choose the wrong magnetic order, or give one to a crystal that really has none."], "caution": "Some of these results are doubtful; see the notes after them.", "structure": {"cell": {"a": 5.482, "b": 5.976, "c": 9.948, "beta": 123.19}, "sites": [["Y", "4e", 0.2126, 0.0372, 0.7198], ["Sr", "2a", 0, 0, 0], ["Rh", "2d", 0.5, 0, 0.5], ["O", "4e", 0.1644, 0.1539, 0.4762], ["O", "4e", 0.2247, 0.7378, 0.3828], ["O", "4e", 0.4273, 0.124, 0.2866]], "relaxed_in": "r²SCAN", "starting_structure": "a guess, made by putting other elements into a known structure and scaling its cell"}, "values": {"electronic_permittivity": 4.64, "refractive_index": 2.15, "principal_refractive_indices": [2.074, 2.144, 2.238], "birefringence": 0.164, "reflectance_below_the_gap": 0.134, "electronic_polarisability_Å3_per_formula_unit": 17.8, "electronic_permittivity_tensor": [[4.99, 0, 0.11], [0, 4.6, 0], [0.11, 0, 4.32]], "born_charges_e": [{"site": "Y", "mean": 3.87, "tensor": [[4.18, 0.19, 0.29], [0.39, 3.86, -0.13], [0, 0.25, 3.55]]}, {"site": "Sr", "mean": 2.81, "tensor": [[2.57, 0.41, -0.17], [-0.01, 3.34, 0.3], [0.19, 0.28, 2.51]]}, {"site": "Rh", "mean": 4.02, "tensor": [[5.09, -0.16, 0.28], [0.09, 3.76, 0.22], [0.38, 0.58, 3.2]]}, {"site": "O1", "mean": -2.55, "tensor": [[-3.47, 0.75, -0.35], [0.66, -2.26, 0.06], [-0.24, -0.16, -1.92]]}, {"site": "O2", "mean": -2.44, "tensor": [[-2.27, -0.25, -0.43], [-0.2, -3.05, -0.94], [-0.29, -1.06, -2.01]]}, {"site": "O3", "mean": -2.29, "tensor": [[-2.28, 0.33, 0.44], [0.37, -2.11, 0.75], [0.23, 0.7, -2.48]]}]}, "ground_state": {"method": "r²SCAN", "program": "dft", "energy_above_hull_meV_per_atom": 139, "magnetic_order": "antiferromagnetic"}, "notes_on_the_results": {"notes": ["Where the gap without exact exchange is narrow or closed, as it is here, HSE06's electronic permittivity can be far off.", "The remaining notes are on the crystal's structure and ground state.", "The crystal's relaxation moved far from the starting structure.", "Without a U, the gap in r²SCAN of a compound with moments on an open d shell can be several times too narrow.", "The ground state leaves out spin–orbit coupling, which is strong on Rh, and can change or remove the moments, and with them the order and any gap."]}, "run_times": {"this_property": ["HSE06 single point (40 atoms, 18 k-points, spin-polarised): 2.0 min on 16 vCPUs (AMD EPYC).", "HSE06 DFPT permittivity and Born charges with their ground state (40 atoms, 18 k-points, further k-points of its own for the field's response, spin-polarised): 20 min on 32 vCPUs (Intel Xeon).", "Together these used 11 vCPU-hours."]}}